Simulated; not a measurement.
{"formula": "LiEu2IrO6", "space_group": "P2_1/c", "property": "magnetic moments under pressure", "method": {"name": "r²SCAN, from cells of slightly less and more volume with the shape and atoms relaxed, at 0 K", "program": "dft", "known_error": "In our tests of r²SCAN on three strongly magnetic metals, the net moment's fall with pressure was within 12% of the measured one in two of them, but three times too small in YFe₂, and in 29 crystals whose d ln m/d ln V was 1 or more, another meta-GGA found no magnetic order in half, and typically differed by a factor of two in the rest."}, "notes": ["The values leave out spin–orbit coupling.", "The remaining notes are on the crystal's structure and ground state.", "r²SCAN can make the volume of a compound of divalent Eu 5% too small. It also binds trivalent Eu too weakly, by about 0.6 eV for each Eu atom beyond its usual error, in our test against measurement.", "The magnetic orders were compared without spin–orbit coupling, which is strong on Ir, and can change which is lowest.", "r²SCAN can give a metal moments that are too large, or that the real one lacks, and can choose the wrong order."], "caution": "The crystal's structure or ground state is in some doubt; see the notes after the results.", "values": {"log_moment_slope_with_log_volume": 0.15, "hydrostatic_bulk_modulus_GPa": 112}, "structure": {"cell": {"a": 5.421, "b": 5.679, "c": 9.337, "beta": 125}, "sites": [["Li", "2a", 0, 0, 0], ["Eu", "4e", 0.2361, 0.0618, 0.748], ["Ir", "2d", 0.5, 0, 0.5], ["O", "4e", 0.1583, 0.1848, 0.4557], ["O", "4e", 0.2704, 0.7095, 0.4518], ["O", "4e", 0.3463, 0.0263, 0.2557]], "relaxed_in": "r²SCAN", "starting_structure": "a measured one from the Crystallography Open Database"}, "ground_state": {"method": "r²SCAN", "program": "dft", "energy_above_hull_meV_per_atom": 0, "magnetic_order": "ferrimagnetic"}, "notes_on_the_results": {"notes": ["With 2% less and more volume (steps of 0.02 in ln V), and the shape and atoms relaxed, in the same magnetic order, the pressure changes by +2.36 and −2.13 GPa, which is a bulk modulus of 112 GPa. Each 1% of volume changes a by 0.28%, b by 0.48% and c by 0.25%, and the angles too.", "The integral of the spin density's size, which is 1.54 μB per atom, changes by −0.29% when squeezed and by +0.30% when stretched, so d ln m/d ln V is 0.15. The net moment doesn't change.", "The remaining notes are on the crystal's structure and ground state.", "Its Eu has a moment of about 6 μB, which marks it as trivalent, or nearly so. The real trivalent ion has no moment in its ground state, since its orbital moment, which is left out here, cancels its spin. r²SCAN also puts its one empty majority-spin 4f level at or just above the Fermi level, which closes any real gap or makes it far too narrow.", "r²SCAN puts europium's filled 4f states too high, which often closes a gap, and then makes its magnetic order unreliable. In that functional the crystal's electrons nearly fill whole bands, so the real one may well be a semiconductor."]}, "run_times": {"this_property": ["r²SCAN relaxation in a fixed cell, 7 runs (20 atoms, 378 k-points, spin-polarised): from 65 s (2 steps) to 2.2 min (5 steps) on 16 vCPUs (AMD EPYC), summing to 11 min."]}}